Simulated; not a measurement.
{"formula": "Ca4Pd3", "space_group": "C2/m", "property": "plasma frequency and Fermi velocity", "method": {"name": "r²SCAN", "program": "The DFT code and BoltzTraP2 26.3.1", "known_error": "In our tests on 28 metals, its plasma frequencies missed the measured ones by 13% in the median and were mostly too high, most of all in the magnets Fe and FeSn, at 1.7 and 2.6 times the measured."}, "notes": ["BoltzTraP2 interpolated the bands from 2527 irreducible k-points. The sums over the Fermi surface are at 300 K, without spin–orbit coupling. The plasma frequency is Drude's, unscreened. All electrons are taken to have one mean free path λ, which isn't calculated. Correlations that make electrons heavier are left out."], "caution": "The crystal's structure or ground state is in some doubt; see the notes after the results.", "structure": {"cell": {"a": 13.888, "b": 4.604, "c": 5.997, "beta": 107.69}, "sites": [["Ca", "4i", 0.1631, 0, 0.792], ["Ca", "4i", 0.4125, 0, 0.7153], ["Pd", "2a", 0, 0, 0], ["Pd", "4i", 0.2172, 0, 0.3231]], "relaxed_in": "r²SCAN", "starting_structure": "a calculated one from the Alexandria database"}, "values": {"plasma_frequency_eV": 3.87, "rms_fermi_velocity_1e5_m_per_s": 5.46, "resistivity_times_mean_free_path_1e-16_ohm_m2": 19.0, "lowest_plasma_frequency_eV": 3.3, "highest_plasma_frequency_eV": 4.61, "resistivity_times_mean_free_path_along_best_axis_1e-16_ohm_m2": 13.5, "resistivity_times_mean_free_path_along_worst_axis_1e-16_ohm_m2": 26.4}, "ground_state": {"method": "r²SCAN", "program": "dft", "energy_above_hull_meV_per_atom": 60, "magnetic_order": "none"}, "notes_on_the_results": {"notes": ["The plasma frequency is 4.61 eV at 14° from [101], 3.59 at 22° from c and 3.30 along b, with a root mean square of 3.87. On their own k-mesh, these sums have 0.50 states per eV and atom at the Fermi level.", "The resistivity times λ is 13.5 × 10⁻¹⁶ Ω m² at 14° from [101], 21.7 at 21° from c and 26.4 along b, with a harmonic mean of 19.0.", "The remaining notes are on the crystal's structure and ground state.", "Another structure of this formula, one built by analogy with a form of Ca₄Rh₃, in space group C2/c, lies 54 meV per atom below the crystal."]}, "run_times": {"this_property": ["r²SCAN single point with band energies, 8 runs (7 atoms, 240 k-points): from 7 s (bands at 119 k-points) to 23 s (bands at 1,264 k-points) on 16 vCPUs (Intel Xeon), summing to 2.0 min.", "BoltzTraP2, band interpolation and Boltzmann transport, 4 runs (7 atoms, 5 bands): from 3 s (119 irreducible k-points) to 26 s (2,527 irreducible k-points) on 4 vCPUs (AMD EPYC), summing to 38 s.", "Together these used 35 vCPU-minutes."]}}